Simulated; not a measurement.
{"formula": "Ba2CaMoO6", "space_group": "C2/m", "property": "Bader charges", "method": {"name": "r²SCAN, with Bader's analysis of the density", "program": "our DFT code", "known_error": "In our tests on over 100 crystals, our DFT code's and VASP's mean charges of an element differed by 0.01 e in the median, and by about 0.3 e at most, in perchlorates, where our DFT code's match a calculation with all the electrons."}, "notes": ["A Bader charge is not an oxidation state: in a salt it's usually smaller, and in an alloy it also counts how the atoms share the space.", "Our own script averages the atoms' charges, and gives any maximum of the density on a bond between two like atoms of a non-metal or metalloid to those atoms.", "The remaining notes are on the crystal's structure and ground state.", "The gap in r²SCAN is typically 20 to 30% too narrow, by our tests."], "values": {"mean_charges_e": {"Ba": 1.6, "Ca": 1.57, "Mo": 2.88, "O": -1.27}, "mean_basin_volumes_Å3": {"Ba": 22.9, "Ca": 10.8, "Mo": 8.3, "O": 13.8}}, "structure": {"cell": {"a": 10.265, "b": 5.923, "c": 5.954, "beta": 125.35}, "sites": [["Ba", "4i", 0.2498, 0, 0.7487], ["Ca", "2a", 0, 0, 0], ["Mo", "2d", 0, 0.5, 0.5], ["O", "4i", 0.2721, 0, 0.2339], ["O", "8j", 0.0197, 0.2708, 0.2925]], "relaxed_in": "r²SCAN", "starting_structure": "a calculated one from the Open Quantum Materials Database"}, "ground_state": {"method": "r²SCAN", "program": "our DFT code", "energy_above_hull_meV_per_atom": 0, "magnetic_order": "none"}, "notes_on_the_results": {"notes": ["The remaining notes are on the crystal's structure and ground state.", "The crystal's relaxation began in space group P2_1/c with 20 atoms in the primitive cell, and ended within 0.03 Å of the higher symmetry of space group C2/m."]}, "run_times": {"this_property": ["Our DFT code, r²SCAN single point with Bader charges (10 atoms, 280 k-points): 36 s on 4 vCPUs (Intel Xeon)."]}}